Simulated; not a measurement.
{"formula": "TlGaSiO4", "space_group": "P6_3", "property": "band gap", "method": {"name": "HSE06, without phonons or spin–orbit coupling, but for the values that name the coupling", "program": "dft", "known_error": "In our tests on 56 compounds of Tl, Pb or Bi, HSE06 without spin–orbit coupling missed the measured gap by 0.5 eV on average, and was usually too wide."}, "notes": ["HSE06's band edges were sought on its k-mesh, at points where the ground state's bands lie at or near their edges, and where its own levels pointed to a narrower gap. So a place that symmetry doesn't fix is usually taken from those bands, and is only rough.", "The change that spin–orbit coupling makes to the gap is from HSE06 made self-consistent with it.", "In our tests on 16 gaps under 4 eV, HSE06 with the coupling was 0.2 eV narrower than measured on average, and it can be 1 eV narrower in an ionic crystal.", "Coordinates of k are in the reciprocal axes of the conventional cell."], "values": {"band_gap_eV": 5.36, "gap_type": "indirect, but nearly direct", "valence_top_at": "near k = (0.35, 0.31, 0.36)", "conduction_bottom_at": "M", "least_direct_gap_eV": 5.39, "least_direct_gap_at": "M", "band_gap_with_spin_orbit_eV": 5.17, "least_direct_gap_with_spin_orbit_eV": 5.19}, "structure": {"cell": {"a": 5.263, "c": 8.996}, "sites": [["Tl", "2a", 0, 0, 0], ["Ga", "2b", "1/3", "2/3", 0.2006], ["Si", "2b", "1/3", "2/3", 0.8176], ["O", "2b", "1/3", "2/3", 0.9978], ["O", "6c", 0.0237, 0.6302, 0.7601]], "relaxed_in": "r²SCAN", "starting_structure": "a calculated one, made by putting other elements into a structure from the Materials Project or the Crystallography Open Database and relaxing it with the learned potential PET-OMat"}, "ground_state": {"method": "r²SCAN", "program": "dft", "energy_above_hull_meV_per_atom": 0, "band_gap_eV": 4.56, "band_gap_with_spin_orbit_eV": 4.35, "magnetic_order": "none"}, "run_times": {"this_property": ["HSE06 single point with band energies, 2 runs (14 atoms): 19 s (32 k-points, bands at 1 k-point) and 35 s (48 k-points, bands at 7 k-points) on 16 vCPUs (Intel Xeon).", "HSE06+SOC single point with band energies (14 atoms, 32 k-points, bands at 1 k-point): 2.5 min on 16 vCPUs (Intel Xeon).", "Together these used 54 vCPU-minutes."]}}